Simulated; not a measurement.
{"formula": "CaCu3Co4O12", "space_group": "Im-3", "property": "surface energy and work function", "of": {"face": "(2 1 1)", "terminations": ["O, with O at 0.48 Å beneath it as cut", "O, with O at 0.60 Å beneath it as cut"]}, "method": {"name": "r²SCAN+U (U = 2.3 eV on Co) on a slab", "program": "dft", "known_error": "In our r²SCAN tests on four faces of Fe and Ni, work functions were 0.25 to 1.0 eV too low, and Fe's mean surface energy matched measurement; other magnets' are untested. No slab in those tests had a U."}, "notes": ["The slab was started in the crystal's magnetic order, and no other was tried at the face.", "The surface stress is rough: in our test on one face of a metal, it went from 0.8 to 1.9 N/m with the mesh and the thickness.", "The cut isn't flat, but goes round some atoms.", "The slab's two sides differ, so its energy and stress are their means, and any pair of numbers is in the order of the terminations.", "With a U, the d or f electrons at a face may have several states, and no other was sought.", "The slab is bare and stoichiometric. A learned potential (PET-OMat) chose its cut and starting positions, from which r²SCAN+U relaxed it, with its middle held. A reconstruction may have been missed, and no other thickness was tried.", "The remaining notes are on the crystal's structure and ground state.", "r²SCAN binds monovalent Cu in oxides too weakly against divalent Cu and the metal, by about 0.1 eV for each Cu atom in our test against measurement. So it makes Cu₂O unstable against CuO and Cu, though the real one is stable.", "r²SCAN+U can choose the wrong magnetic order, or give one to a crystal that really has none."], "caution": "Some of these results are doubtful; see the notes after them.", "structure": {"cell": {"a": 7.089}, "sites": [["Ca", "2a", 0, 0, 0], ["Cu", "6b", 0, 0.5, 0.5], ["Co", "8c", 0.25, 0.25, 0.25], ["O", "24g", 0, 0.1751, 0.3095]], "relaxed_in": "r²SCAN+U (U = 2.3 eV on Co)", "starting_structure": "a calculated one from the Materials Project", "slab": {"atoms": 80, "thickness_A": 11.6, "surface_cell": {"a": 6.14, "b": 10.01, "gamma": 90.0}}}, "values": {"mean_surface_energy_J_per_m2": 1.41, "work_function_eV": [5.66, 6.68], "mean_tensile_surface_stress_averaged_over_directions_N_per_m": -0.3, "outer_atoms_move_out_from_slab_middle_A": [{"O": 0.39}, {"O": -0.15}]}, "ground_state": {"method": "r²SCAN+U", "program": "dft", "energy_above_hull_meV_per_atom": 47, "magnetic_order": "ferromagnetic"}, "notes_on_the_results": {"notes": ["Relaxing forms new Cu–O bonds of 2.02 Å in place of severed ones.", "The final run leaves forces of up to 0.96 eV/Å, so the slab isn't fully relaxed.", "The cut breaks 13.0 Co–O (1.90 Å), 9.8 Ca–O (2.52 to 2.53 Å) and 3.3 Cu–O (1.83 to 1.84 Å) bonds per nm², for the two new faces together.", "The remaining notes are on the crystal's structure and ground state.", "One compound that might be among its lowest competing phases, Cu₅Co₁₉O₃₂ (structure by analogy, space group R3m, with 56 atoms in its primitive cell), went uncalculated, so the energy above the hull may be too low.", "In its magnetic order, a distortion strains the crystal by up to 0.2%, which is averaged out in the structure that is given.", "The ground state's Fermi level lies about 0.2 eV below a gap of about 0.5 eV, with 1 hole between them for every 20 atoms.", "The crystal comes out as a metal with its U, which suits insulators: a U favours moments, and an order of charges or orbitals that would open a gap can be missed."]}, "run_times": {"this_property": ["The learned potential PET-OMat, first guess at the structure, which DFT may not use (20 atoms): 8 s on 4 vCPUs (AMD EPYC).", "The learned potential PET-OMat, screening and relaxations of candidate slabs, 4 runs: from 64 s (at most 96 atoms, 1 face) to 4.8 min (at most 135 atoms, 4 faces) on 16 vCPUs (AMD EPYC), summing to 9.5 min.", "r²SCAN+U relaxation in a fixed cell, 3 runs (spin-polarised, cell with vacuum): from 6.5 min (60 atoms, 36 k-points, 6 steps) to 21 min (60 atoms, 36 k-points, 11 steps) on 16 vCPUs (AMD EPYC), summing to 43 min.", "r²SCAN+U single point, 6 runs (spin-polarised): from 2.9 min (20 atoms, 1,053 k-points) to 20 min (80 atoms, 54 k-points, cell with vacuum) on 16 vCPUs (AMD EPYC), summing to 64 min.", "Together these used 31 vCPU-hours.", "These runs were for 3 cuts of its faces together."]}}